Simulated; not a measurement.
{"material": "amorphous Bi₅₉La₄₁ oxide", "family": "optical oxide films and glasses", "design": {"base": "Bi", "second": "La", "second_percent": 41, "third": null, "third_percent": 0, "fourth": null, "fourth_percent": 0}, "nominal_atomic_percent": {"Bi": 23.6, "La": 16.4, "O": 60.0}, "method": "One cell of this glass, which learned potentials quenched from the melt and DFT then relaxed. One cell's values scatter about the glass's. Springs kept the hot anions from pairing. So fast a quench leaves more disorder than a real glass has, and the composition may really crystallise or unmix. VASP then calculated the cells in r²SCAN+rVV10 at one k-point, without spin. A cell counts as relaxed if no force is over 0.15 eV/Å. A learned potential proposes how the ions follow a strain or a field, and directions in which it slides are pinned. That can leave one cell's modulus a fifth too high. The moduli are Voigt's averages, an upper bound. Neighbours are counted within 1.32 times the cation's usual distance to its three nearest anions, and their means are over the cations. The mean bond length averages each kind of bond's median. The formation energy is from the elements' crystals and molecules, whose runs had their own cutoff and k-meshes, with no correction. ε∞ and the Born charges are plain r²SCAN's. ε∞ and the Born charges are from our DFT code, by perturbation theory on a 3×3×3 mesh, and the ions' part of κ from its r²SCAN+rVV10 forces at one k-point. For the charges and the ions' part, our DFT code first relaxed each cell's atoms and volume again, in r²SCAN+rVV10. ε∞, the other values and any relaxed structure shown are of the cells as VASP had relaxed them. The spectrum is VASP's r²SCAN+U, with a U of 3 eV on La's 4f shell, in Dudarev's form. It is of independent electrons on a 2×2×2 mesh, with the empty bands raised by HSE06's shift from r²SCAN+U's levels. Tauc's line is fitted where α is 30,000 to 200,000 per cm, and no gap is given where it ends well below the cells' lowest transitions. The index is at 633 nm, from our DFT code's ε∞, with that spectrum's dispersion.", "check_against_measurements": {"summary": "Against measurements on dense films and bulk glasses of oxides and oxynitrides, this method's mean error, and its root-mean-square error in a change, were: density 1% low and 5% (45 cases); Young's modulus 18% low and 21% (29 cases); index 1% high and 3% (34 cases); dielectric constant κ 3% low and 37% (76 cases); Tauc gap 13% low and 23% (31 cases, and 1 with no value). Over amorphous materials of all sorts, they were 1% high and 2% for 50 bond lengths, and 1% high and 13% for 53 coordination numbers. No formation energy or thermal conductivity was compared. Those cases had ε∞, the Born charges and the forces from VASP, so the index and κ with our DFT code's haven't been compared with measurements. Those cases had no U on La, so the Tauc gap and the index with it haven't been compared with measurements.", "properties": {"density": {"bar": "met", "least_change_taken_as_resolved": "12%"}, "Young's modulus": {"bar": "missed, with an error in a change of 21% (23% among films), against a bar of 11% and 64% for predicting no change", "least_change_taken_as_resolved": "26%"}, "refractive index": {"bar": "missed, with an error in a change of 4.1% among films, against a bar of 3.5% and 19% for predicting no change", "least_change_taken_as_resolved": "7%"}, "dielectric constant κ": {"bar": "missed, with an error in a change of 37% (45% among films), against a bar of 15% and 90% for predicting no change", "least_change_taken_as_resolved": "57%"}, "Tauc gap": {"bar": "missed, with an error in a change of 23%, against a bar of 9% and 39% for predicting no change", "least_change_taken_as_resolved": "26%"}, "mean bond length": {"bar": "missed, with an error in a change of 2.7% among films, against a bar of 2% and 22% for predicting no change", "least_change_taken_as_resolved": "4%"}, "mean coordination number": {"bar": "missed, with an error in a change of 13% (15% among films), against a bar of 10% and 69% for predicting no change", "least_change_taken_as_resolved": "17%"}}}, "known_limit": "In the comparison with measurements, five of nine films with much La or Zr had a calculated κ of 1.6 to 1.8 times the measured one, though two of LaLuO₃ had a third too little. So a rise in κ that comes from adding either may not be real.", "atoms_in_the_cell": {"Bi": 23, "La": 17, "O": 60}, "density_g_per_cm3": 7.332, "youngs_modulus_gpa": null, "mean_coordination": 5.475, "mean_bond_length_angstrom": 2.349, "formation_energy_ev_per_atom": -2.301, "static_dielectric_constant": 21.088, "refractive_index": 2.241, "tauc_gap_ev": 3.228, "bulk_modulus_gpa": null, "shear_modulus_gpa": null, "electronic_dielectric_constant": 4.706, "hse06_gap_between_levels_at_gamma_ev": 2.933, "failures": [], "structure_from_the_learned_potential": {"cubic_cell_side_angstrom": 12.587, "positions_angstrom": {"Bi": [[12.3, 0.816, 10.629], [8.254, 1.636, 9.786], [7.977, 10.683, 8.875], [3.083, 3.748, 1.996], [7.286, 9.067, 11.967], [2.04, 6.37, 7.581], [9.114, 6.048, 0.539], [2.661, 12.059, 6.617], [2.438, 10.947, 0.221], [10.811, 4.177, 10.475], [5.135, 9.159, 7.915], [4.519, 1.478, 9.232], [10.726, 5.713, 6.848], [10.211, 7.715, 9.614], [6.036, 12.087, 12.407], [5.832, 1.975, 3.291], [4.328, 6.936, 0.511], [4.683, 9.702, 3.714], [5.617, 5.729, 8.827], [8.959, 5.12, 3.857], [10.767, 11.242, 4.711], [10.71, 2.404, 4.58], [10.764, 9.989, 12.242]], "La": [[1.617, 1.242, 4.044], [12.051, 3.549, 1.295], [5.941, 3.581, 11.957], [12.162, 12.551, 1.608], [7.278, 3.421, 6.49], [1.241, 9.724, 3.377], [0.304, 2.913, 7.758], [2.291, 4.225, 10.797], [10.589, 8.209, 2.943], [7.9, 10.753, 2.575], [3.606, 3.217, 6.345], [8.032, 8.158, 5.972], [8.867, 1.983, 1.029], [6.138, 12.427, 6.202], [0.642, 7.228, 0.576], [0.919, 5.462, 4.169], [5.115, 5.985, 4.691]], "O": [[2.926, 6.025, 5.716], [10.142, 11.471, 2.705], [6.462, 7.443, 7.783], [5.726, 8.273, 4.843], [8.216, 2.881, 11.619], [7.635, 11.152, 11.418], [0.525, 7.489, 2.995], [3.102, 10.156, 5.004], [1.047, 1.928, 1.958], [11.918, 9.456, 1.314], [0.055, 5.161, 6.326], [7.524, 0.073, 8.118], [3.62, 3.411, 12.544], [4.389, 11.63, 7.643], [1.35, 4.93, 1.785], [6.883, 10.109, 7.018], [11.682, 8.444, 11.087], [8.981, 9.207, 0.817], [7.459, 5.781, 5.225], [8.922, 9.508, 4.311], [2.258, 1.517, 7.429], [10.775, 1.728, 2.465], [8.48, 6.67, 2.448], [12.524, 4.541, 11.631], [6.116, 10.183, 0.913], [2.639, 6.289, 12.089], [1.23, 2.184, 10.278], [4.172, 5.707, 2.295], [6.784, 3.042, 1.74], [9.583, 8.658, 7.863], [11.108, 2.318, 9.49], [11.597, 4.09, 3.682], [0.067, 11.986, 3.945], [11.338, 1.509, 12.367], [2.154, 4.365, 8.155], [2.26, 3.46, 4.445], [7.29, 1.581, 4.777], [9.799, 3.949, 6.224], [5.747, 5.844, 12.032], [6.133, 9.804, 9.655], [12.452, 1.908, 5.625], [6.062, 11.194, 4.103], [11.025, 6.586, 1.088], [5.427, 1.936, 7.373], [9.645, 4.19, 1.226], [9.053, 9.038, 10.652], [0.574, 11.632, 12.135], [5.366, 3.612, 4.543], [7.326, 0.185, 1.29], [3.79, 6.75, 8.765], [4.487, 3.507, 9.857], [2.154, 9.042, 1.001], [11.797, 9.478, 4.538], [10.18, 6.591, 4.76], [3.735, 0.658, 5.228], [5.369, 4.835, 6.954], [7.801, 3.311, 8.697], [1.99, 11.67, 2.095], [11.724, 4.932, 8.781], [6.222, 1.288, 10.614]]}}, "structure_relaxed_by_dft": {"cubic_cell_side_angstrom": 12.255, "positions_angstrom": {"Bi": [[12.034, 0.518, 10.419], [8.862, 2.668, 9.47], [8.049, 10.832, 8.281], [2.999, 3.638, 2.002], [7.254, 8.648, 11.061], [1.948, 6.322, 7.428], [8.594, 5.677, 0.503], [2.374, 11.602, 6.666], [2.625, 10.771, 0.474], [10.75, 6.064, 10.347], [5.059, 8.919, 7.901], [4.322, 1.197, 8.935], [10.059, 5.279, 6.856], [10.988, 8.977, 8.475], [6.083, 11.72, 11.601], [5.54, 1.628, 2.965], [4.491, 6.906, 0.709], [4.293, 9.079, 3.873], [5.587, 5.452, 8.66], [8.726, 4.616, 3.71], [9.915, 10.702, 4.564], [10.469, 1.849, 4.661], [10.48, 9.51, 11.9]], "La": [[1.465, 1.089, 3.83], [11.54, 3.36, 1.183], [5.844, 3.473, 11.532], [11.553, 11.99, 1.582], [7.05, 2.992, 6.236], [0.951, 9.415, 3.458], [0.145, 2.902, 7.804], [2.351, 4.257, 10.54], [10.229, 7.719, 2.788], [7.405, 10.084, 2.079], [3.391, 3.061, 6.232], [7.783, 7.814, 5.88], [8.467, 1.684, 0.817], [5.84, 11.932, 5.795], [0.819, 6.974, 0.617], [0.612, 5.184, 4.219], [5.012, 5.632, 4.607]], "O": [[2.728, 5.784, 5.556], [9.552, 10.879, 2.413], [6.557, 7.304, 7.953], [5.41, 7.945, 5.25], [8.47, 3.607, 11.283], [7.928, 10.695, 11.479], [0.471, 7.186, 3.05], [2.816, 9.824, 5.193], [0.771, 1.724, 1.762], [11.712, 9.213, 1.464], [12.082, 4.88, 6.505], [7.719, 0.304, 7.091], [3.623, 3.283, 12.214], [4.198, 11.236, 7.597], [1.202, 4.708, 1.706], [6.701, 9.898, 6.832], [11.723, 8.007, 10.997], [8.891, 8.408, 0.582], [7.319, 5.471, 5.272], [8.409, 9.025, 4.04], [2.438, 1.344, 7.87], [10.176, 1.472, 2.311], [8.085, 6.284, 2.525], [0.274, 5.244, 10.959], [5.876, 9.28, 0.354], [2.885, 6.21, 11.826], [0.775, 2.309, 10.216], [4.053, 5.51, 2.376], [6.45, 2.86, 1.533], [9.418, 9.386, 7.078], [10.48, 4.106, 8.846], [11.29, 3.52, 3.654], [11.927, 11.696, 3.917], [10.736, 1.195, 11.892], [2.006, 4.291, 8.039], [2.126, 3.305, 4.299], [7.07, 1.229, 4.351], [9.553, 3.259, 6.187], [5.957, 5.775, 11.921], [6.149, 9.911, 9.51], [0.058, 1.667, 5.852], [5.642, 10.629, 3.761], [10.738, 6.067, 0.92], [5.235, 1.703, 7.123], [9.168, 3.908, 1.538], [9.43, 8.913, 9.866], [0.77, 11.428, 11.753], [5.172, 3.259, 4.431], [6.727, 12.253, 1.341], [3.724, 6.59, 8.57], [4.393, 3.26, 9.534], [2.353, 8.834, 1.144], [11.203, 9.067, 4.559], [10.138, 6.015, 4.558], [3.349, 0.553, 5.242], [5.161, 4.599, 6.794], [7.442, 3.761, 8.448], [1.912, 11.378, 2.309], [11.187, 6.899, 8.345], [6.948, 1.314, 10.915]]}}, "notes_on_the_results": {"why_null": "Values of youngs_modulus_gpa, bulk_modulus_gpa and shear_modulus_gpa that aren't known to be sound are left out."}, "run_times": ["r²SCAN response to a field in our DFT code, 6 runs (100 atoms): 41 to 56 s each on one H100.", "r²SCAN+rVV10 relaxation in our DFT code, 3 runs (100 atoms): 70 to 237 s each on 8 vCPUs (AMD EPYC).", "r²SCAN+rVV10 force constants in our DFT code, along moves proposed by the learned potential PET-MAD-S 1.6, 3 runs (100 atoms): 188 to 501 s each on 8 vCPUs (AMD EPYC, Intel Xeon)."]}